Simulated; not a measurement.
{"formula": "FeAmI6", "space_group": "C2/m", "property": "magnetic ground state among collinear orders", "method": {"name": "r²SCAN+U+rVV10 (U = 2.5 eV on Fe)", "program": "dft", "known_error": "On oxides and halides with a U in our tests, it told rightly whether a magnet has a net moment or is an antiferromagnet in 158 of 184, missed measured ordered moments by 0.3 μB on average, and gave an order to 10 of 11 that really have none."}, "notes": ["The moments are spins alone, and a site's is that within a sphere whose radius is about 0.4 of its atom's shortest bond.", "A label such as I1 counts that element's sites, in the structure's order.", "The values with spin–orbit coupling rest on a further run, with no atom moved and the spins started along c. All the others leave it out.", "The polarisation is averaged over about 0.1 eV.", "Nearly all the compounds of Am from which the hull is built are copies of like elements' compounds, so a missing competing phase is likelier than usual.", "A partly filled 5f shell has several states in r²SCAN, and a calculation can end in one that is up to 0.1 eV per atom above the lowest, with another gap and another ranking of the magnetic orders. In our tests against measurement, r²SCAN bound trivalent americium too weakly, by about 0.8 eV for each Am atom, and tetravalent by 0.4. So it can make americium divalent where it really isn't.", "The moments on americium are the spins alone, without the orbital moment. In trivalent americium, the usual kind, the orbital moment cancels the spin, so americium may really have no moment.", "The fillings of the 5f orbitals in these states weren't compared, so some of the difference between them may not be a coupling of the spins."], "caution": "Some of these results are doubtful; see the notes after them.", "values": {"magnetic_order": "ferrimagnetic", "kind_of_order_is_decided_in_this_method": false, "net_moment_μB_per_formula_unit": 1.0, "magnetisation_T": 0.037, "site_moments_μB": {"Fe": -3.69, "Am": 5.86, "I1": -0.16, "I2": -0.16}, "spin_polarisation_at_fermi_level_percent": 100, "whole_band_gap_of_the_insulating_spin_eV": 3.19, "with_spin_orbit": {"sizes_of_spin_moments_μB": {"Fe": 3.66, "Am": 5.62, "I": 0.13}, "net_spin_moment_μB_per_formula_unit": 1.09}, "without_it_on_the_same_k_points": {"sizes_of_spin_moments_μB": {"Fe": 3.69, "Am": 5.85, "I": 0.16}, "net_spin_moment_μB_per_formula_unit": 1.0}, "list_of_orders": [{"order": "spins opposed in none of the Am–Fe pairs at 3.57 Å and 2/3 of the Fe–Fe pairs at 7.11 Å", "energy_meV_per_magnetic_atom": -5.8}, {"order": "parallel spins", "energy_meV_per_magnetic_atom": 0}, {"order": "spins opposed in all of the Am–Fe pairs at 3.57 Å and 2/3 of the Fe–Fe pairs at 7.11 Å", "energy_meV_per_magnetic_atom": 3.1}, {"order": "the ground state's order (spins opposed in all of the Am–Fe pairs at 3.57 Å and none of the Fe–Fe pairs at 7.11 Å)", "energy_meV_per_magnetic_atom": 7.4}]}, "structure": {"cell": {"a": 7.189, "b": 12.552, "c": 6.899, "beta": 89.8}, "sites": [["Fe", "2a", 0, 0, 0], ["Am", "2c", 0, 0, 0.5], ["I", "4i", 0.3281, 0, 0.7693], ["I", "8j", 0.1609, 0.1651, 0.2324]], "relaxed_in": "r²SCAN+U+rVV10 (U = 2.5 eV on Fe)", "starting_structure": "a guess, made by putting other elements into another crystal's structure, with its cell estimated from like compounds, by learned potentials and a fit to DFT's volumes"}, "ground_state": {"method": "r²SCAN+U+rVV10", "program": "dft", "energy_above_hull_meV_per_atom": 86}, "notes_on_the_results": {"notes": ["By their coarse meshes of k-points, the list's energies can be several meV off.", "The crystal's structure is within 0.1 Å of space group P-31m.", "The magnetic order is undecided, since the runs disagree on how the lowest states rank. One of them has opposed spins and no net moment, and the values are for another. Spins are opposed in all of the Am–Fe pairs at 3.45 Å.", "This is the lowest state found from 15 collinear starts. The list's distances and energies, per Fe or Am atom, are from rougher runs with fewer k-points, on the structure relaxed from parallel spins. With the two compared states relaxed and with the full k-points, this state lies 24 meV per Fe or Am atom below parallel spins. The order that is lowest in the list was relaxed too, and ended clearly higher. The list leaves out further states, from +7.2 up.", "This order ends lower than in the list, after a relaxation that strains the crystal by up to 3.5%.", "The electrons with a U may settle in several states, and this is the lowest that a search found in this cell. A run that starts from free atoms' orbitals, with high parallel spins, ends instead in an insulator. Before DFT's relaxation, which may have begun from a structure that a learned potential had relaxed, that lies 10 meV per atom above the lowest state that a search of the orbitals finds.", "It is a half-metal, with its gap in the minority spin. r²SCAN puts the filled 5f levels of americium too high and the empty ones too low, which can close a gap, and then makes its magnetic order and spin polarisation unreliable.", "The crystal comes out as a metal with its U, which suits insulators: a U favours moments, and an order of charges or orbitals that would open a gap can be missed."]}}